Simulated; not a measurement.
{"material": "amorphous La₅₃Al₄₁Zr₆ oxide", "nominal_atomic_percent": {"Al": 16.21, "La": 20.95, "O": 60.47, "Zr": 2.37}, "how_its_cells_were_made": "The learned potential PET-MAD-S 1.6 cooled 6 melts of about 100 atoms (starting temperature 3200 to 4200 K) at 71 to 92 K/ps, with its pressure corrected to DFT's, to 45% of their starting temperature, and then to 300 K in a few ps. VASP, in r²SCAN+rVV10 without spin, then relaxed each glass's atoms and volume at 0 K. Springs kept the hot anions from pairing. So fast a quench leaves more disorder than a real glass has, and the composition may really crystallise or unmix.", "cell": "Number 2 of 6. One cell's values scatter about the glass's.", "atoms_in_the_cell": {"Al": 15, "La": 21, "O": 60, "Zr": 3}, "structure": {"method": "A learned potential's quench, last relaxed in r²SCAN+rVV10 by our DFT code.", "cubic_cell_side_angstrom": 11.184, "positions_angstrom": {"Al": [[4.49, 8.21, 1.59], [1.94, 8.45, 3.45], [6.94, 9.88, 6.75], [5.94, 4.57, 4.83], [8.84, 0.59, 5.25], [3.24, 6.95, 8.59], [2.84, 1.71, 8.05], [2.15, 9.45, 0.41], [2.73, 6.69, 0.42], [0.75, 2.9, 2.0], [3.99, 4.51, 6.88], [4.54, 9.08, 4.76], [10.52, 4.54, 8.01], [6.16, 3.63, 1.55], [9.75, 9.2, 7.32]], "La": [[9.17, 4.74, 5.16], [0.91, 2.4, 5.38], [11.04, 6.1, 2.13], [10.85, 0.85, 9.6], [8.91, 4.88, 10.57], [4.73, 1.44, 5.51], [10.1, 10.55, 1.77], [2.62, 0.48, 2.9], [1.53, 10.19, 6.79], [9.08, 2.55, 2.53], [6.91, 6.9, 7.42], [1.29, 6.53, 5.8], [6.47, 10.54, 2.47], [7.11, 6.65, 2.61], [7.54, 2.68, 7.7], [5.37, 5.08, 10.12], [4.53, 9.79, 9.21], [3.3, 4.57, 2.88], [7.79, 8.49, 10.47], [0.07, 7.96, 9.69], [1.45, 4.03, 10.35]], "O": [[3.19, 2.93, 6.82], [2.85, 5.74, 7.38], [3.59, 8.39, 11.12], [6.57, 3.09, 5.5], [8.9, 4.92, 2.87], [10.78, 3.82, 0.98], [8.49, 0.36, 3.52], [8.3, 8.78, 6.22], [3.11, 2.51, 9.57], [0.12, 1.41, 2.75], [5.5, 4.5, 7.79], [10.59, 3.19, 9.12], [4.66, 3.44, 0.68], [2.87, 9.26, 2.16], [9.51, 7.04, 0.31], [4.7, 10.77, 4.23], [4.93, 7.32, 8.68], [5.55, 8.97, 6.17], [5.62, 0.69, 10.25], [10.31, 6.69, 4.5], [7.25, 3.17, 9.95], [8.58, 8.64, 3.06], [1.17, 1.26, 7.75], [4.64, 0.61, 1.73], [1.83, 6.71, 3.5], [3.38, 2.42, 3.92], [5.82, 4.39, 3.09], [6.78, 9.54, 8.47], [0.85, 3.95, 3.45], [11.07, 8.27, 6.45], [7.97, 10.52, 0.55], [0.3, 9.16, 3.44], [1.29, 7.74, 0.59], [1.98, 0.45, 5.11], [9.52, 1.4, 0.45], [9.51, 2.25, 5.34], [9.17, 8.06, 8.57], [2.94, 10.93, 10.84], [0.46, 10.15, 0.14], [10.85, 10.06, 8.43], [2.8, 8.73, 5.0], [6.97, 5.02, 0.82], [2.28, 8.4, 8.41], [2.95, 5.94, 10.02], [4.17, 6.46, 1.48], [8.55, 0.93, 9.01], [7.07, 2.14, 1.5], [6.12, 8.53, 0.98], [5.19, 8.29, 3.31], [4.28, 4.96, 5.21], [7.31, 0.34, 6.19], [8.79, 4.74, 7.61], [3.78, 0.28, 7.62], [7.28, 6.28, 9.64], [7.07, 5.91, 5.08], [0.12, 4.54, 6.44], [2.15, 2.35, 1.11], [10.02, 10.54, 5.79], [1.85, 5.24, 1.07], [11.17, 5.71, 9.15]], "Zr": [[4.02, 1.48, 0.04], [7.62, 1.21, 10.75], [9.82, 8.64, 4.61]]}}, "density": {"method": "The volume that VASP's r²SCAN+rVV10 gave after the learned potential's quench.", "known_error": "It was 4% from the measured density (root mean square) in 45 oxide glasses and dense films.", "g_per_cm3": 5.41}, "thermal_conductivity": {"method": "Calculated by the harmonic theory of Allen and Feldman, in r²SCAN+rVV10 without spin, by our plane-wave PAW DFT code. That relaxed the cell's atoms again at its volume, to 0.003 eV/Å, and found its force constants by perturbation theory, at 500 eV and Γ. They were interpolated to 4×4×4 wavevectors, with the long-ranged forces of the Born charges. A mode's diffusivity sums its couplings to the others by the heat flux, and we gave that sum's delta function a Gaussian's standard deviation of 1.1 meV, which is four spacings of the lower half of the modes. The modes have Bose–Einstein statistics, and the structure is frozen at every temperature. Anharmonicity, the long free paths of sound waves, any electrons' heat and a film's interfaces are left out.", "known_error": "It usually reads low, and it failed its check on films. For about 55 bulk oxide glasses at room temperature, it gave a median 0.8 of the measured value, and 0.65 to 1.1 for eight in ten. About a quarter of those were measured as diffusivities, which we multiplied by our own heat capacities. For 19 oxide and nitride films the median was 0.8 too, but that range was 0.5 to 1.6, and it predicted the changes between one laboratory's films no better than assuming none. In–Zn and In–Ga–Zn oxides read 0.45 to 0.75, and no oxide of Hf or Zr could be checked. Other temperatures are nearly unchecked, and the cold values can be much lower still, as Si₃N₄'s was at 100 K.", "at_300_k_w_per_m_k": 0.766, "along_x_y_and_z_at_300_k_w_per_m_k": [0.739, 0.732, 0.826], "by_temperature_w_per_m_k": {"100 K": 0.392, "150 K": 0.54, "200 K": 0.644, "250 K": 0.715, "300 K": 0.766, "400 K": 0.827, "500 K": 0.861, "600 K": 0.882}}, "dielectric_response": {"method": "Perturbation theory in r²SCAN+rVV10 by our DFT code, on a shifted 2×2×2 mesh, with the ions' part from the harmonic modes at Γ. One soft mode can dominate that part in a cell.", "known_error": "These weren't themselves checked against measurements. In 356 oxide cells both constants were a median 2% above those of a method in VASP, whose static constant erred by about 25% against measured oxides. That one was 1.6 to 1.8 times too high for five of nine films with much La or Zr, and only 0.4 to 0.6 of the four highest measured constants, those of Nb₂O₅, SrTa₂O₆, LaLuO₃ and a bismuth borate.", "electronic_dielectric_constant": 3.85, "static_dielectric_constant": 19.8, "mean_born_charges_e": {"Al": 2.71, "La": 4.05, "O": -2.34, "Zr": 4.87}}, "run_times": ["r²SCAN+rVV10 relaxation, perturbation theory with a field and Allen–Feldman sums in our DFT code (99 atoms): 756 s on 16 vCPUs (Intel Xeon)."]}